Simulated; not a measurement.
{"formula": "GdRh3Si2", "space_group": "P6/mmm", "property": "plasma frequency and Fermi velocity", "method": {"name": "r²SCAN", "program": "The DFT code and BoltzTraP2 26.3.1", "known_error": "In our tests on 28 metals, its plasma frequencies missed the measured ones by 13% in the median and were mostly too high, most of all in the magnets Fe and FeSn, at 1.7 and 2.6 times the measured."}, "notes": ["BoltzTraP2 interpolated the bands from 1159 irreducible k-points. The sums over the Fermi surface are at 300 K, without spin–orbit coupling. The plasma frequency is Drude's, unscreened. All electrons are taken to have one mean free path λ, which isn't calculated. Correlations that make electrons heavier are left out.", "These are the figures of the magnetic order that is given, and can change much with that order.", "The remaining notes are on the crystal's structure and ground state.", "A real form can lie above another if it is made at high pressure or temperature. DFT can also misrank two forms, as r²SCAN puts rutile above anatase, and hcp Co above bcc.", "r²SCAN can choose the wrong magnetic order in a metal."], "structure": {"cell": {"a": 5.518, "c": 3.639}, "sites": [["Gd", "1a", 0, 0, 0], ["Rh", "3g", 0.5, 0, 0.5], ["Si", "2c", "1/3", "2/3", 0]], "relaxed_in": "r²SCAN", "starting_structure": "a calculated one from the Materials Project"}, "values": {"plasma_frequency_eV": 4.87, "rms_fermi_velocity_1e5_m_per_s": 7.76, "resistivity_times_mean_free_path_1e-16_ohm_m2": 17.5, "lowest_plasma_frequency_eV": 2.78, "highest_plasma_frequency_eV": 7.45, "resistivity_times_mean_free_path_along_best_axis_1e-16_ohm_m2": 8.12, "resistivity_times_mean_free_path_along_worst_axis_1e-16_ohm_m2": 41.5, "spin_polarisation_of_current_percent": 3}, "ground_state": {"method": "r²SCAN", "program": "dft", "energy_above_hull_meV_per_atom": 51, "magnetic_order": "ferromagnetic"}, "notes_on_the_results": {"notes": ["The plasma frequency is 2.78 eV in the ab plane and 7.45 along c, with a root mean square of 4.87.", "The resistivity times λ is 41.5 × 10⁻¹⁶ Ω m² in the ab plane and 8.12 along c, with a harmonic mean of 17.5.", "The mean plasma frequency is 3.50 eV for the majority spin and 3.38 eV for the minority spin, which add in squares. In these sums the two spins have 0.12 and 0.12 states per eV and atom, with root-mean-square velocities of 7.87 and 7.65 × 10⁵ m/s. With one relaxation time, the current's spin polarisation is 3%, in favour of the majority spin.", "The remaining notes are on the crystal's structure and ground state.", "The crystal lies 51 meV per atom above another structure of this formula, one built by analogy with a form of CeRh₃Si₂, in space group Imma."]}, "run_times": {"this_property": ["r²SCAN single point with band energies, 8 runs (6 atoms, 2,304 k-points, spin-polarised): from 9 s (bands at 84 k-points) to 23 s (bands at 320 k-points) on 16 vCPUs (AMD EPYC), summing to 2.4 min.", "BoltzTraP2, band interpolation and Boltzmann transport, 4 runs (6 atoms, 8 bands): from 11 s (84 irreducible k-points) to 23 s (1,159 irreducible k-points) on 4 vCPUs (AMD EPYC), summing to 56 s.", "Together these used 42 vCPU-minutes."]}}